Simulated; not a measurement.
{"step": "MoOI4* → MoI4* + O*", "face": "tetragonal MoSi₂(112)", "about": "Part of a network of reactions for the thermal atomic layer deposition of MoSi2 on itself. The slab was cut from the crystal at rev-vdW-DF2's lattice (a = 3.215, c = 7.867 Å), and is 8.3 Å thick, with its lowest 57% of atoms held and Si outermost. In rev-vdW-DF2 it had the lowest surface energy of 19 endings of 9 low-index faces that aren't polar, each in its smallest cell, at chemical potentials midway between those of the film's equilibria with its two neighbouring solids. In rev-vdW-DF2's tests of this slab with Cl, CO and an adatom, a finer k-mesh than the energies' moved an energy of adsorption by up to 0.02 eV (1.8%), a wider cell (where the site was the same) by 0.03 eV (2.3%), and more held layers by 0.09 eV (7.4%), where the percentages are of those energies' mean size. Its outer atoms shift off their symmetric places, in patterns that lie within 0.02 eV a cell of one another. The film is taken to be this form of the crystal, though it may grow in another, or be amorphous.", "method": "Plane-wave PAW DFT in our DFT code. rev-vdW-DF2 made the structures and vibrations, from starts that learned potentials proposed, and r²SCAN+rVV10, optB88-vdW and RPBE are single points on those structures. optB88-vdW is close kin to rev-vdW-DF2, so their agreement shows little, and RPBE has no dispersion, so it binds large fragments too weakly. A star marks what is adsorbed. Each fragment is alone in its cell on a clean face, where a film that grows is crowded and rough. Energies are electronic, with no zero-point energy unless they say so. The slab is Mo24Si60, with its lowest 48 atoms held, in a cell of 1.24 nm² by 25 Å, with a dipole correction. Its k-mesh is 2×2 shifted for structures and 3×3 for energies, which are extrapolated from a Gaussian smearing of 0.2 eV. Each energy had a search for lower electronic states. rev-vdW-DF2's also tested for a magnet, and the other methods have spin only where it found one. Wavenumbers are with the slab held still, so by the reduced mass the stretch of a bond to one of its atoms is too low, by up to about half where that atom is much the lighter. Reactants and products are each at their lowest found, and apart, from runs that aren't among those timed here. For a metal complex that any cycle doses, a whole silane, H2, O2, O3 and N2O, that is only among the forms in which it lands from the gas. Free molecules and solids were relaxed in rev-vdW-DF2 too, in cells and meshes of their own, and each method has one cutoff for them and the slab. Atoms count as bonded within 1.22 times the sum of their covalent radii plus 0.1 Å, and hollows of different stacking aren't told apart.", "search": "The learned potential PET-MAD began 18 scans and 40 guesses with the bonds half made, and refined the lowest, which it also tried at 24 other places. Another learned potential climbed from 32 copies of the lowest tops. DFT tried 1 of the lowest paths, and a lower one may exist. Moves between sites and conformers are taken to be faster than the step. One calculator jumped between all these structures, which is the likely cause of any warning on its trajectory's energy.", "known_errors": ["Against 15 barriers of small molecules on Ru, Rh, Ir and NiAl, derived from measurements (three are those of functionals that match molecular beams, one of them RPBE), the mean absolute error was 0.41 eV (46% of the mean size) in rev-vdW-DF2, 0.50 (55%) in r²SCAN+rVV10, 0.35 (39%) in optB88-vdW and 0.16 (18%) in RPBE. On average rev-vdW-DF2 put the 7 from the gas 0.56 eV (77%) too low, the 5 splittings on the surface 0.29 eV (31%) too low and the 3 recombinations 0.28 eV (22%) too high. In rev-vdW-DF2, 29 differences between them of over 0.2 eV (0.87 on average) were 58% off, and 86% had the right sign. So rev-vdW-DF2 missed our pass mark (0.2 eV and 25%, with differences under 50% off and 85% right in sign). RPBE met it. Trends between faces are barely tested. No measured case had a halogen, a precursor or a large ligand, or was on Mo or a silicide.", "In all 26 whole reactions that were checked against tabulated enthalpies (of metal halides, carbonyls and RuO₄), all four methods put the way from the gaseous precursor to the film too far uphill, by a mean 1.6 to 1.9 eV a molecule (47% to 57% of the mean size). Their spread doesn't show this error, and how it's shared among the steps is unknown.", "A random 162 steps were searched again on PET-MAD alone, about three times as hard and from another seed. In rev-vdW-DF2 its top was over 0.1 eV lower (about 14% of a typical barrier) in 24, and that much higher in 11. Only 10 of the lower ones were converged saddles that lead to the products, and those were at most 0.5 eV lower.", "As a test of the program alone, VASP made r²SCAN+rVV10 single points on the same structures for 1099 steps of smaller fragments without spin. Its barriers differed from our DFT code's by a mean 0.004 eV (0.6% of their mean size), and by at most 0.03."], "outcome": "The top is a saddle that was converged on DFT's forces, with a negative curvature along its mode. DFT relaxations from its two sides gave the structures before and after it. Those could stop at 0.05 eV/Å, so either may be a shelf and no true minimum.", "top_above_the_reactants_eV": {"rev-vdW-DF2": 0.27, "r²SCAN+rVV10": 0.33, "optB88-vdW": 0.24, "RPBE": 0.58, "range": "0.34 eV, 96% of their mean size (0.09 eV without RPBE)"}, "top_above_the_free_molecule_eV": {"rev-vdW-DF2": -3.83, "r²SCAN+rVV10": -4.37, "optB88-vdW": -3.9, "RPBE": -1.83, "range": "2.54 eV, 73% of their mean size (0.54 eV without RPBE)", "signs": "agree"}, "reaction_energy_eV": {"rev-vdW-DF2": -0.19, "r²SCAN+rVV10": -0.15, "optB88-vdW": -0.21, "RPBE": 0.05, "range": "0.26 eV, 173% of their mean size (0.06 eV without RPBE)", "signs": "differ, but only by RPBE's"}, "rates": {"about": "By transition-state theory, at kT/h over the highest in free energy of the top and the two sides, with no tunnelling, diffusion or count of equivalent paths. Where two fragments meet, a constant is per site, and is to be multiplied by both coverages. The adsorbate's atoms vibrate harmonically on a rigid slab, with imaginary modes and those under 50 cm⁻¹ raised to that, which understates the entropy of what is loosely bound.", "°C": [200, 300, 400], "forward": {"rev-vdW-DF2_zero_point_change_to_the_top_eV": -0.01, "rev-vdW-DF2_prefactor_over_the_top_at_300_°C_per_s": "1.3e+12", "log10_rate_constant_per_s": {"rev-vdW-DF2": [9.3, 9.8, 10.1], "r²SCAN+rVV10": [8.7, 9.3, 9.7], "optB88-vdW": [9.6, 10.1, 10.4], "RPBE": [6.0, 7.1, 7.8], "range": [3.6, 3.0, 2.6], "range_without_RPBE": [0.9, 0.8, 0.7]}}, "backward": {"rev-vdW-DF2_zero_point_change_to_the_top_eV": -0.01, "rev-vdW-DF2_prefactor_over_the_top_at_300_°C_per_s": "1.2e+12", "log10_rate_constant_per_s": {"rev-vdW-DF2": [7.2, 8.1, 8.7], "r²SCAN+rVV10": [7.1, 8.0, 8.6], "optB88-vdW": [7.4, 8.2, 8.8], "RPBE": [6.5, 7.5, 8.2], "range": [0.9, 0.7, 0.6], "range_without_RPBE": [0.3, 0.2, 0.2]}}, "from_the_gas": {"about": "Of an ideal gas that is trapped at every collision, and then either leaves or takes this step, on 15 sites a nm².", "collisions_per_site_and_s_at_10_Pa": [3200.0, 2900.0, 2700.0], "log10_chance_per_collision": {"rev-vdW-DF2": [0.0, 0.0, 0.0], "r²SCAN+rVV10": [0.0, 0.0, 0.0], "optB88-vdW": [0.0, 0.0, 0.0], "RPBE": [0.0, 0.0, 0.0], "range": [0.0, 0.0, 0.0], "range_without_RPBE": [0.0, 0.0, 0.0]}}}, "in_rev-vdW-DF2": {"apart": {"MoOI4*": "Mo to 1 Mo and 2 Si; I to 1 Si (×3); O to 1 Si", "MoI4*": "Mo to 1 Mo and 2 Si; I to 1 Si (×4)", "O*": "O to 1 Mo and 2 Si"}, "along_the_path": {"before": {"eV_against_the_top_on_the_structures_mesh": -0.02, "parting_Mo1–O6_Å": 2.32, "bonded": "Mo to 1 Mo and 2 Si; I to 1 Si (×3); O to 1 Mo and 2 Si"}, "top": {"eV_against_the_top_on_the_structures_mesh": 0.0, "parting_Mo1–O6_Å": 2.58, "bonded": "Mo to 1 Mo and 2 Si; I to 1 Si (×3); O to 1 Mo and 2 Si"}, "after": {"eV_against_the_top_on_the_structures_mesh": -0.06, "parting_Mo1–O6_Å": 2.97, "bonded": "Mo to 1 Mo and 2 Si; I to 1 Si (×4); O to 1 Mo and 2 Si"}}, "at_the_top": {"bonds_to_the_slab_Å": {"Mo1–Si(s)": [2.51, 2.51], "Mo1–Mo(s)": [3.12], "I2–Si(s)": [2.62], "I3–Si(s)": [2.71], "I4–Si(s)": [2.75], "O6–Si(s)": [1.73, 1.82], "O6–Mo(s)": [2.26]}, "own_bonds_Å": {"Mo1–I2": 2.91, "Mo1–I3": 2.91, "Mo1–I4": 2.83, "Mo1–I5": 2.74}, "bader_charge_e": -2.12, "bader_charges_e": {"Mo1": 0.74, "I2": -0.34, "I3": -0.34, "I4": -0.28, "I5": -0.37, "O6": -1.55}, "work_function_eV": {"clean": 4.58, "with_it": 4.93}, "d_band_centre_of_the_bonded_atoms_when_clean_eV": -0.28, "moment_of_the_cell_μB": 1.11, "largest_move_of_a_slab_atom_Å": 0.41, "wavenumbers_cm-1": "5i 26 31 43 61 73 76 81 90 97 107 110 134 174 211 302 400 483", "structure_Å": "Mo1 0.00 0.00 1.74; I2 -0.29 -2.77 2.58; I3 -2.82 -0.03 2.45; I4 -0.30 2.70 2.52; I5 2.04 0.07 3.56; O6 1.89 -1.17 0.44; Mo(s) 0.27 -1.18 -1.14; Si(s) -0.67 1.14 -0.40; Si(s) 1.90 0.63 0.22; Si(s) -1.00 -3.01 0.06; Si(s) -4.06 0.20 0.05; Si(s) -1.15 3.53 0.04; Si(s) 3.01 -2.12 -0.49"}}, "notes": ["No barrier was sought between the gas and its adsorbed state."], "doubts": ["Some of these results are doubtful; see the notes after them."], "notes_on_the_results": {"doubts": ["MoOI4* moves distant atoms of the slab by up to 0.46 Å, so its energy may include a change of the face itself."]}, "run_times": ["a search for a fragment's poses with the learned potential PET-MAD (90 atoms): 732 s on 16 vCPUs (AMD EPYC).", "a search for a step's saddles with the learned potential PET-MAD (90 atoms): 2,158 s on 16 vCPUs (Intel Xeon).", "rev-vdW-DF2 search for a saddle and its ends in our DFT code, with the learned potential PET-MAD choosing the steps, 2 runs (90 atoms): 556 to 2,365 s each on 16 vCPUs (AMD EPYC, Intel Xeon).", "rev-vdW-DF2 relaxation of a slab in our DFT code (84 atoms): 23 s on 16 vCPUs (AMD EPYC).", "rev-vdW-DF2 single point on a slab in our DFT code, with a search for lower electronic states, 3 runs (84 to 90 atoms): 16 to 311 s each on 16 vCPUs (AMD EPYC, Intel Xeon).", "r²SCAN+rVV10 single point on a slab in our DFT code, with a search for lower electronic states, 2 runs (84 to 90 atoms): 92 to 1,429 s each on 16 vCPUs (AMD EPYC, Intel Xeon).", "optB88-vdW single point on a slab in our DFT code, with a search for lower electronic states, 2 runs (84 to 90 atoms): 29 to 348 s each on 16 vCPUs (AMD EPYC).", "RPBE single point on a slab in our DFT code, with a search for lower electronic states, 2 runs (84 to 90 atoms): 41 to 225 s each on 16 vCPUs (AMD EPYC, Intel Xeon).", "searches for saddles and their ends with a learned potential, and not DFT (90 atoms): 28 s on one shared H100.", "rev-vdW-DF2 force constants of an adsorbate by finite differences in our DFT code (90 atoms): 681 s on 16 vCPUs (AMD EPYC)."]}